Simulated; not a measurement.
{"formula": "Hf2TiCu4Si4", "space_group": "Immm", "property": "orbital make-up of the electronic states", "method": {"name": "r²SCAN, with Löwdin's projections of the states", "program": "our DFT code", "known_error": "In our tests on 61 crystals, our DFT code and VASP agreed within 0.05 eV on a centre and 1 point on a share nine times in ten, but another choice of orbitals often changes a share by 10 to 60% of itself, and typically moves a centre by 0.1 eV, or by 0.3 for an early metal's d and 0.7 for a metal's p."}, "notes": ["Our DFT code projects the states on free atoms' orbitals, made orthogonal by Löwdin's method, and our own script averages over energy, so counts and shares are approximate.", "A shell's centre is the mean energy of the middle 80% of its filled states, over all its element's atoms, and its marks are the means around their 10% and 90% points. Its count includes its share of the bonds, so a formally empty shell has one too.", "Energies are from the Fermi level, and states are counted down to −12 eV, or −17 for Hf 5d, Ti 3d and Si 3p. A shell may have gaps between its marks, so its centre is a mean and needn't be a level. Weight in a distant band can pull a mark far out, and the centre too.", "Densities of states are of both spins, and are converged to about 5%, except beside narrow peaks and in dips. Those at the Fermi level are averaged over about 0.1 eV, so beside a steep edge they take in its tail.", "The rest of the states lies in shells that aren't named, such as most elements' outer s, or in no orbital, as between the atoms. Most metals' empty p shells aren't projected on, so their neighbours' counts and shares take in part of that weight.", "These states are calculated without spin–orbit coupling, which would split Hf 5d."], "values": {"filled_shells": {"Hf 5d": {"electrons_per_atom": 3.3, "centre_eV": -3.32, "lower_mark_eV": -8.2, "upper_mark_eV": -0.6}, "Ti 3d": {"electrons_per_atom": 3.0, "centre_eV": -1.91, "lower_mark_eV": -5.4, "upper_mark_eV": -0.2}, "Cu 3d": {"electrons_per_atom": 9.7, "centre_eV": -4.45, "lower_mark_eV": -5.7, "upper_mark_eV": -3.0}, "Si 3p": {"electrons_per_atom": 3.3, "centre_eV": -4.18, "lower_mark_eV": -7.3, "upper_mark_eV": -1.5}}, "states_at_the_fermi_level_per_eV_per_atom": 0.44, "mean_states_per_eV_per_atom_in_ranges_from_the_fermi_level": {"−1.5 to 0 eV": 0.3, "−0.3 to 0 eV": 0.39, "0 to 0.3 eV": 0.47, "0 to 1.5 eV": 0.45}, "shares_at_the_fermi_level_percent": {"Hf 5d": 37, "Ti 3d": 34, "Si 3p": 10, "Cu 3d": 7, "the rest": 11}, "states_at_the_fermi_level_per_eV_per_atom_of_its_element": {"Hf 5d": 0.88, "Ti 3d": 1.64, "Cu 3d": 0.09, "Si 3p": 0.12}}, "structure": {"cell": {"a": 3.892, "b": 6.258, "c": 12.853}, "sites": [["Hf", "4i", 0, 0, 0.3763], ["Ti", "2b", 0, 0.5, 0.5], ["Cu", "8l", 0, 0.1947, 0.1714], ["Si", "4g", 0, 0.3022, 0], ["Si", "4j", 0.5, 0, 0.2118]], "relaxed_in": "r²SCAN", "starting_structure": "a calculated one from the Open Quantum Materials Database"}, "ground_state": {"method": "r²SCAN", "program": "our DFT code", "energy_above_hull_meV_per_atom": 23, "magnetic_order": "none"}, "notes_on_the_results": {"notes": ["Within 1.5 eV of the Fermi level the density of states, per eV and atom and averaged over about 0.1 eV, is highest (0.63) at +1.25 eV. Within 1.5 eV of the Fermi level it is lowest (0.20) at −0.85 eV."]}, "run_times": {"this_property": ["Our DFT code, r²SCAN single point with density of states (11 atoms, 10×10×10 k-mesh, 18×18×18 k-mesh for the density of states): 67 s on 16 vCPUs (AMD EPYC)."]}}